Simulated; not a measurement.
{"formula": "MnGa2Te3S", "space_group": "P1", "property": "refractive index and optical absorption", "method": {"name": "r²SCAN+rVV10 by independent particles, moved to HSE06's gap, without excitons, local fields, phonons or spin–orbit coupling", "program": "dft", "known_error": "We have no test on magnets, and in our tests on 54 other crystals with direct gaps over 1.2 eV, it missed the refractive index measured below the gap by 3% on average."}, "notes": ["In a magnet one shift for all transitions is crude, and those within an ion's own shell, which colour many such crystals, are missing. If p, d or f levels of Te form a band edge, spin–orbit coupling mixes them, which can brighten a weak or forbidden transition, though not one that parity forbids, and can shrink the spread between polarisations.", "Spin–orbit coupling, which is left out, narrows the band gap by an estimated 0.11 eV, and may move the onsets by as much.", "The onsets share the error of HSE06's gap. In our tests on eight chalcogenides of divalent manganese, HSE06 missed the measured gap by 0.3 eV on average, and was about 1 eV too narrow in the one oxide.", "The remaining notes are on the crystal's structure and ground state.", "Without a U, the gap in r²SCAN+rVV10 of a compound with moments on an open d shell can be several times too narrow.", "With spin–orbit coupling a gap in r²SCAN+rVV10 is usually too narrow, so it needn't be nearer the real one than the gap without.", "r²SCAN+rVV10 can choose the wrong magnetic order, or give one to a crystal that really has none."], "structure": {"cell": {"a": 5.889, "b": 5.998, "c": 6.994, "alpha": 115.04, "beta": 113.26, "gamma": 91.16}, "sites": [["Mn", "1a", 0, 0, 0], ["Ga", "1a", 0.2291, 0.6946, 0.4673], ["Ga", "1a", 0.4544, 0.4567, 0.9861], ["Te", "1a", 0.0678, 0.5585, 0.7092], ["Te", "1a", 0.5944, 0.1013, 0.7083], ["Te", "1a", 0.8393, 0.8489, 0.2527], ["S", "1a", 0.3506, 0.3619, 0.2344]], "relaxed_in": "r²SCAN+rVV10", "starting_structure": "a calculated one from the Open Quantum Materials Database"}, "values": {"refractive_index_at_long_wavelengths": 2.77, "electronic_permittivity": 7.66, "refractive_index_at_589_nm": 3.13, "refractive_index_at_589_nm_by_polarisation": {"at 50° from c": 3.02, "at 46° from b": 3.15, "at 48° from c": 3.21}, "birefringence_at_long_wavelengths": 0.082, "birefringence_at_589_nm": 0.186, "abbe_number": null, "onset_of_direct_absorption_at_1_per_μm_eV": 2.41, "onset_above_band_gap_eV": 0.34, "onset_of_direct_absorption_at_10_per_μm_eV": 2.65, "direct_absorption_at_589_nm_per_μm": 0, "efficiency_of_an_ideal_solar_cell_0.5_μm_thick_by_direct_absorption_percent": 12.0}, "ground_state": {"method": "r²SCAN+rVV10", "program": "dft", "energy_above_hull_meV_per_atom": 51, "magnetic_order": "antiferromagnetic"}, "notes_on_the_results": {"notes": ["Every transition is moved up by 0.64 eV, which makes the least direct gap 2.36 eV, as in HSE06. The band gap in HSE06 is 2.07 eV, and without phonons nothing is absorbed between the two.", "The transition across r²SCAN+rVV10's least direct gap is weak: its Kane energy 2|p|²/m is 0.74 eV, as a mean over polarisations. The first transition at that point whose mean Kane energy is 1 eV or more lies 0.27 eV higher.", "Some polarisation reaches 1 per μm at 2.37 eV, and at 2.53 eV all of them do, a spread of 0.16 eV. The first polarisation lies at 40° from c and the last at 38° from a, 83° apart.", "Up to 9 eV, the mean ε₂, smoothed, has a peak of 10 at 6.0 eV.", "The mean index rises by 0.5515 from 656 to 486 nm, for an Abbe number of 3.9, which doesn't count, since the crystal absorbs at or near those wavelengths.", "Sunlight (AM1.5G) offers 13.1 mA/cm² above the band gap of 2.07 eV, of which a film 500 nm thick on a mirror, with no reflection at its front, absorbs 7.4 by direct transitions. With only the radiative loss of a perfect absorber with that gap, a film's efficiency would be 12.0%."]}, "run_times": {"this_property": ["HSE06 single point with band energies (14 atoms, 24 k-points, bands at 6 k-points, spin-polarised): 2.1 min on 16 vCPUs (AMD EPYC).", "r²SCAN+rVV10 single point with independent-particle optics, 2 runs (14 atoms, 120 k-points, spin-polarised): 91 s (1 k-point for the optics, 37 empty bands) and 33 min (81 empty bands) on 16 vCPUs (AMD EPYC).", "Together these used 9.8 vCPU-hours."]}}